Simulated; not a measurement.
{"formula": "Zn4Se3S", "space_group": "R3m", "property": "surface energy and band edges", "of": {"face": "(1 0 -1 16)", "terminations": ["Zn4Se3S, with Zn4Se3S at 1.98 Å beneath it as cut", "Zn4Se3S, with Zn4Se3S at 1.98 Å beneath it as cut"]}, "method": {"name": "r²SCAN on a slab, with HSE06 for the band edges that are marked so", "program": "dft", "known_error": "In our tests on ten faces, ionisation energies were on average 0.4 eV off in HSE06 and 0.8 in r²SCAN, and up to 1.1 and 1.7 too low (MgO), and seven faces' affinities 0.3 and 0.4 eV off on average, and up to 0.9 and 1.2; the surface energy is untested."}, "notes": ["The cut breaks 6.8 Zn–Se (2.44 to 2.46 Å) and 2.3 Zn–S (2.33 to 2.39 Å) bonds per nm², for the two new faces together.", "The slab's two sides end in the same planes, but their atoms may lie differently, so its energy and stress are their means, and any pair of numbers has one for each.", "The slab is bare and stoichiometric. A learned potential (PET-OMat) chose its cut and starting positions, from which r²SCAN relaxed it, with its middle held. A reconstruction may have been missed.", "The remaining notes are on the crystal's structure and ground state.", "The gap in r²SCAN is typically 20 to 30% too narrow, by our tests."], "structure": {"cell": {"a": 3.957, "c": 38.791}, "sites": [["Zn", "3a", 0, 0, 0], ["Zn", "3a", 0, 0, 0.2482], ["Zn", "3a", 0, 0, 0.4966], ["Zn", "3a", 0, 0, 0.7448], ["Se", "3a", 0, 0, 0.3114], ["Se", "3a", 0, 0, 0.5598], ["Se", "3a", 0, 0, 0.8081], ["S", "3a", 0, 0, 0.0602]], "relaxed_in": "r²SCAN", "starting_structure": "a calculated one from the Alexandria database", "slab": {"atoms": 72, "thickness_A": 17.8, "surface_cell": {"a": 3.96, "b": 22.39, "gamma": 90.0}}}, "values": {"mean_surface_energy_J_per_m2": 0.44, "ionisation_energy_eV": [5.94, 5.93], "electron_affinity_eV": [4.03, 4.02], "ionisation_energy_hse06_eV": [6.29, 6.29], "electron_affinity_hse06_eV": [3.81, 3.81], "mean_tensile_surface_stress_averaged_over_directions_N_per_m": 0.3, "outer_atoms_move_out_from_slab_middle_A": [{"Zn": -0.48, "Se": 0.2, "S": -0.02}, {"Zn": {"least": -0.58, "greatest": -0.43}, "Se": 0.2, "S": 0.0}]}, "ground_state": {"method": "r²SCAN", "program": "dft", "energy_above_hull_meV_per_atom": 9, "magnetic_order": "none"}, "run_times": {"this_property": ["The learned potential PET-OMat, first guess at the structure, which DFT may not use (8 atoms): 10 s on 4 vCPUs (AMD EPYC).", "The learned potential PET-OMat, screening and relaxations of candidate slabs, 4 runs (at most 128 atoms): from 51 s (1 face) to 3.1 min (13 faces) on 16 vCPUs, summing to 6.3 min.", "r²SCAN relaxation in a fixed cell, 4 runs (cell with vacuum): from 54 s (48 atoms, 6 k-points, 4 steps) to 79 s (72 atoms, 6 k-points, 5 steps) on 16 vCPUs, summing to 4.2 min.", "r²SCAN single point, 7 runs: from 8 s (8 atoms, 78 k-points) to 3.8 min (48 atoms, 6 k-points, cell with vacuum) on 4 vCPUs, summing to 8.5 min.", "r²SCAN single point, 14 runs: from 24 s (48 atoms, 4 k-points, cell with vacuum) to 6.2 min (72 atoms, 40 k-points, cell with vacuum) on 16 vCPUs (AMD EPYC), summing to 28 min.", "r²SCAN single point with band energies, 2 runs (72 atoms, 6 k-points, cell with vacuum): 2.5 min (bands at 15 k-points) and 2.9 min (bands at 17 k-points) on 16 vCPUs (AMD EPYC).", "r²SCAN single point with band energies, 2 runs (8 atoms, bands at 1 k-point): 7 s (49 k-points) and 9 s (64 k-points) on 4 vCPUs (AMD EPYC).", "HSE06 single point (8 atoms, 64 k-points): 41 s on 16 vCPUs (Intel Xeon).", "HSE06 single point, 2 runs (48 atoms, cell with vacuum): 6.9 min (2 k-points) and 37 min (4 k-points) on 16 vCPUs (AMD EPYC).", "Together these used 24 vCPU-hours.", "These runs were for 6 cuts of its faces together."]}}